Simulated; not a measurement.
{"formula": "CuAuZn2", "space_group": "Pmmn", "property": "optical response and colour of a metal", "method": {"name": "r²SCAN", "program": "dft", "known_error": "In our tests on 21 metals, its reflectance near 633 nm missed the measured one by 4 percentage points in the median, but by 19 to 28 in copper, TiN and AuAl₂, and in an earlier test by 38 in VN."}, "notes": ["The spectrum is that of independent particles, without local fields or spin–orbit coupling. The free electrons' damping isn't calculated, but taken as 0.1 eV. The transitions between bands are smeared by 0.1 eV, and their lifetimes, which would smooth peaks and dips, are left out.", "A reflectance is a flat surface's at normal incidence, and the colour is that of its mirror reflection in daylight. They and ε are means over polarisations. The film is free-standing and has that mean ε, and the sunlight is AM1.5G. The sphere is far smaller than the wavelength, and a value for a range is a mean over photon energy. The dip is the lowest clear local minimum from 390 to 750 nm, and its place is only rough.", "r²SCAN puts the filled d bands of Cu and Au too high, so any transitions from them begin too low, in a true metal by some tenths of an eV.", "The lowest plasmon is taken as the first energy at which ε₁ rises through zero with an ε₂ under 2, or under 5 if that zero is sharp. The strongest peak of energy loss can lie far higher. Over 8 eV ε₁ often grazes zero, so the plasmon can be many eV wide, and another zero could have counted. Its energy hasn't been tested against measurement."], "values": {"unscreened_plasma_energy_of_free_electrons_eV": 8.73, "least_unscreened_plasma_energy_over_polarisations_eV": 8.47, "polarisation_of_plasmon_and_onset": "none, as they are those of the mean ε", "lowest_plasmon_eV": 12.51, "interband_onset_eV": null, "reflectance_percent": {"450 nm": 43, "550 nm": 79, "633 nm": 84, "650 nm": 85}, "permittivity_at_633_nm": {"ε1": -16, "ε2": 7.9}, "dip_in_reflectance": {"wavelength_nm": 450, "reflectance_percent": 43}, "interband_ε2": {"0.5 eV": 66, "0.75 eV": 24, "1 eV": 17, "1.25 eV": 9.3, "1.5 eV": 6.4, "2 eV": 6.9, "3 eV": 12, "5 eV": 4.3}, "plasmonic_quality_−ε1/ε2_at_633_nm": 2.0, "colour_CIELAB": {"L*": 90, "a*": -3, "b*": 28, "C*": 28}, "sunlight_absorbed_by_an_opaque_piece_percent": 19, "daylight_through_a_10_nm_film_percent": 43, "width_of_hyperbolic_range_eV": 0.0, "absorption_of_a_small_sphere_in_water_um2_per_um3": {"400 to 700 nm": 24, "700 to 1350 nm": 1.3}, "mean_interband_ε2_from_800_to_2500_nm": 20}, "structure": {"origin_choice": 2, "cell": {"a": 4.404, "b": 5.594, "c": 4.577}, "sites": [["Cu", "2a", 0.25, 0.25, 0.192], ["Au", "2b", 0.25, 0.75, 0.1836], ["Zn", "4e", 0.25, 0.5007, 0.6869]], "relaxed_in": "r²SCAN", "starting_structure": "a calculated one from the Alexandria database"}, "ground_state": {"method": "r²SCAN", "program": "dft", "energy_above_hull_meV_per_atom": 6, "magnetic_order": "none"}, "notes_on_the_results": {"notes": ["The free electrons' plasma energy is 8.73 eV (9.2 along a, 8.5 along b and 8.5 along c). With the transitions between bands, the lowest plasmon lies at 12.51 eV, where the mean ε₁ rises through zero and ε₂, with the free electrons' part, is 1.7. By axis, the lowest plasmons are: none under 8 eV along a, 2.52 eV along b and none under 8 eV along c.", "Up to 8 eV, the mean ε₂ of the transitions between bands has a local peak of 12 at 3.2 eV. It is already over 1 at 0.3 eV, the lowest energy that is looked at, so no onset is given. A clear window, in which it stays under 1 just above the plasmon, is looked for only where the plasmon lies under 5 eV.", "At 633 nm, by axis, ε is −15 + 6.0i along a, −15 + 2.8i along b and −18 + 15i along c. Depending on the polarisation, it reflects 84% along a, 91% along b and 77% along c, a contrast of 15 points by the unrounded values.", "Between 0.5 and 5 eV, a small sphere of it in water absorbs with its most prominent peak at 2.41 eV, where its cross-section for each volume is 54 μm² per μm³ and ε is −3.4 + 2.2i for the polarisation that absorbs most. By 5 eV that cross-section has risen further, to 121. The sphere's plasmon needs ε₁ near −3.5 and a small ε₂.", "From 2.53 eV to 3.14 eV, ε₁ is negative for one polarisation and positive for another. But to count as hyperbolic it has to be larger in size than ε₂ in both, and no such range is 0.05 eV wide. Within that stretch it comes nearest at 2.64 eV, where ε is −3.7 + 8.3i along a, 3.0 + 5.8i along b and −4.7 + 5.3i along c.", "The remaining notes are on the crystal's structure and ground state.", "The crystal lies 6 meV per atom above another structure of this formula, one from Alexandria in space group I-4m2."]}, "run_times": {"this_property": ["r²SCAN single point with independent-particle optics (8 atoms, 500 k-points, 100 bands, k·p interpolation between the k-points): 2.7 min on 4 vCPUs (Intel Xeon)."]}}